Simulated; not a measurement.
{"formula": "Ag2P3O9", "space_group": "P6_3/mcm", "property": "magnetocrystalline anisotropy and orbital moments", "method": {"name": "r²SCAN with spin–orbit coupling, by second variation with a local stand-in for r²SCAN's exchange–correlation kernel in the spins' response", "program": "dft", "known_error": "On 20 ferromagnetic metals in our tests, given their measured structures and orders, it had the measured easy direction for 15 and the anisotropy constant within a factor of two for 10, but another order can reverse its sign."}, "notes": ["These values belong to the calculated collinear order, which may well not be the real one, and another order would have others.", "The finest k-mesh has 1,152 points, with 201 empty bands and a smearing of 0.1 eV.", "An element's sites are numbered as they come in the structure.", "The remaining notes are on the crystal's structure and ground state.", "Without a U, r²SCAN can turn an insulating oxide or halide with moments into a metal.", "r²SCAN can give a metal moments that are too large, or that the real one lacks, and can choose the wrong order."], "caution": "The crystal's structure or ground state is in some doubt; see the notes after the results.", "structure": {"cell": {"a": 6.63, "c": 9.698}, "sites": [["Ag", "4d", "1/3", "2/3", 0], ["P", "6g", 0.2579, 0, 0.25], ["O", "6g", 0.7821, 0, 0.25], ["O", "12k", 0.3732, 0, 0.1174]], "relaxed_in": "r²SCAN", "starting_structure": "a calculated one from the Alexandria database"}, "values": {"anisotropy_constant_MJ_per_m3": null}, "ground_state": {"method": "r²SCAN", "program": "dft", "energy_above_hull_meV_per_atom": 3, "magnetic_order": "ferromagnetic", "kind_of_order_is_decided_in_this_method": false}, "notes_on_the_results": {"notes": ["None of the figures below is given as a value, since it is an oxide or a halide that comes out as a metal, which is often false and then spoils the anisotropy.", "Spin–orbit coupling is added to the collinear state by second variation. In r²SCAN the spin moments within atomic spheres are Ag 0.29, O2 0.05 μB. The net spin moment gives μ₀M = 0.06 T.", "The spins come out lying in the plane at right angles to c. Along c they cost 0.0393 meV per magnetic atom more, so K = −0.068 MJ/m³, to within about 0.012 from the k-points and their smearing.", "Orbital moments within atomic spheres, in second variation, with the spins along c and then along a, and positive where parallel to the atom's spin: Ag 0.091 and 0.066; O2 −0.003 and −0.001 μB.", "The remaining notes are on the crystal's structure and ground state.", "The magnetic order is undecided, since the lowest states are too close to rank with confidence.", "The Ag ions lie on a symmetry axis and, by a rough count from the net moment, may have their d level partly filled, and no run started from a Jahn–Teller distortion that alternates from ion to ion. So r²SCAN could have missed a gap that needs such a distortion, or an order of the orbitals or charges."]}, "run_times": {"this_property": ["r²SCAN single point with force-theorem magnetic anisotropy, 2 runs (28 atoms, 144 k-points, spin-polarised): 68 s and 2.2 min (1,152-point k-mesh for the non-self-consistent bands) on 16 vCPUs (AMD EPYC).", "pymatgen, Ewald sums of magnetic dipoles: 1 s on 4 vCPUs (Intel Xeon).", "Together these used 53 vCPU-minutes."]}}